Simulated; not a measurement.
{"formula": "Y5Mg4Ga", "space_group": "P4/mmm", "property": "Bader charges", "method": {"name": "r²SCAN, with Bader's analysis of the density", "program": "our DFT code", "known_error": "In our tests on over 100 crystals, our DFT code's and VASP's mean charges of an element differed by 0.01 e in the median, and by about 0.3 e at most, in perchlorates, where our DFT code's match a calculation with all the electrons."}, "notes": ["Sites are numbered by element in the order of the structure's list, and are given only where an element's atoms differ by 0.05 e or more.", "A Bader charge is not an oxidation state: in a salt it's usually smaller, and in an alloy it also counts how the atoms share the space.", "Our own script averages the atoms' charges, and gives any maximum of the density on a bond between two like atoms of a non-metal or metalloid to those atoms.", "Electrons between the atoms, as in an electride, count as an atom's unless the density has a maximum there."], "caution": "The crystal's structure or ground state is in some doubt; see the notes after the results.", "structure": {"cell": {"a": 3.73, "c": 19.11}, "sites": [["Y", "1a", 0, 0, 0], ["Y", "2g", 0, 0, 0.2067], ["Y", "2g", 0, 0, 0.4114], ["Mg", "2h", 0.5, 0.5, 0.1035], ["Mg", "2h", 0.5, 0.5, 0.3074], ["Ga", "1d", 0.5, 0.5, 0.5]], "relaxed_in": "r²SCAN", "starting_structure": "a calculated one from the Alexandria database"}, "values": {"mean_charges_e": {"Y": 1.1, "Mg": -0.89, "Ga": -1.95}, "charges_of_unlike_sites_e": {"Y1": 0.98, "Y2": 0.99, "Y3": 1.26, "Mg1": -0.96, "Mg2": -0.81}, "mean_basin_volumes_Å3": {"Y": 22.3, "Mg": 30.1, "Ga": 34.2}}, "ground_state": {"method": "r²SCAN", "program": "our DFT code", "energy_above_hull_meV_per_atom": 24, "magnetic_order": "ferromagnetic", "kind_of_order_is_decided_in_this_method": false}, "notes_on_the_results": {"notes": ["The remaining notes are on the crystal's structure and ground state.", "The magnetic order is undecided, since a rougher run with opposed spins, which are slight within the atomic spheres, ended near or below parallel spins and wasn't followed up. DFT often gives a metal weak moments that the real one lacks, so this one's may not be real."]}, "run_times": {"this_property": ["Our DFT code, r²SCAN single point with Bader charges (10 atoms, 507 k-points, spin-polarised): 27 s on 16 vCPUs (AMD EPYC)."]}}